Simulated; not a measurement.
{"formula": "Cs2Pb2Si2O7", "space_group": "P-3m1", "property": "effective masses", "method": {"name": "r²SCAN without spin–orbit coupling or phonons, as the bare bands' conductivity masses, averaged over each edge's carriers at 300 K", "program": "The DFT code and BoltzTraP2 26.3.1", "known_error": "We have no test on bands as narrow as its holes', whose masses depend strongly on the functional, and whose real carriers often hop as small polarons, while in our tests the electrons' masses of 12 semiconductors were 8% off HSE06's."}, "notes": ["A carrier's mass is the harmonic mean over directions.", "The distance to the next band is the least at one k-point, among the states within 0.1 eV of the edge.", "Spin–orbit coupling on its heavy atoms can change the masses markedly.", "Coordinates of k are in the reciprocal axes of the conventional cell.", "The remaining notes are on the crystal's structure and ground state.", "The gap in r²SCAN is typically 20 to 30% too narrow, by our tests."], "values": {"electron_mass_mₑ": 0.61, "electron_masses_by_direction_mₑ": {"in the ab plane": 0.46, "along c": 1.8}, "electron_density_of_states_mass_mₑ": 1.1, "effective_density_of_conduction_states_at_300_K_per_cm3": 2.9e+19, "conduction_bottom_at": "K", "distance_to_the_next_conduction_band_eV": 1.7, "hole_mass_mₑ": 5.9, "hole_masses_by_direction_mₑ": {"in the ab plane": 4.1, "along c": 36}, "hole_density_of_states_mass_mₑ": 16, "effective_density_of_valence_states_at_300_K_per_cm3": 1.6e+21, "valence_top_at": "near k = (0.28, 0.28, 0.47)", "distance_to_the_next_valence_band_eV": 0.0}, "structure": {"cell": {"a": 5.788, "c": 8.406}, "sites": [["Cs", "2d", "1/3", "2/3", 0.4044], ["Pb", "2d", "1/3", "2/3", 0.8942], ["Si", "2c", 0, 0, 0.1967], ["O", "1a", 0, 0, 0], ["O", "6i", 0.1542, 0.8458, 0.7419]], "relaxed_in": "r²SCAN", "starting_structure": "a calculated one, made by putting other elements into a structure from the Materials Project or the Crystallography Open Database and relaxing it with the learned potential PET-OMat"}, "ground_state": {"method": "r²SCAN", "program": "dft", "energy_above_hull_meV_per_atom": 0, "magnetic_order": "none"}, "run_times": {"this_property": ["r²SCAN single point with band energies, 2 runs (13 atoms, 48 k-points): 10 s (bands at 1 k-point) and 11 s (bands at 31 k-points) on 4 vCPUs (Intel Xeon).", "r²SCAN single point with band energies, 4 runs (13 atoms, 48 k-points): from 5 s (bands at 191 k-points) to 26 s (bands at 320 k-points) on 16 vCPUs, summing to 46 s.", "BoltzTraP2, band interpolation and Boltzmann transport (13 atoms, 5 bands, 452 irreducible k-points): 7 s on 4 vCPUs (AMD EPYC).", "Together these used 14 vCPU-minutes."]}}